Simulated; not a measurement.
{"formula": "ZrP2S6", "space_group": "Fdd2", "property": "piezoelectric response", "method": {"name": "r²SCAN+rVV10, from the Berry phases and stresses of strained cells, the Born charges and the vibrations at Γ, at 0 K, with the response to a field in r²SCAN", "program": "dft", "known_error": "In our tests of r²SCAN on three crystals like wurtzite, d₃₃ was 2 to 20% from the measured one, and a soft crystal's coefficients, or those whose electrons' and atoms' parts largely cancel, can be much further off."}, "notes": ["The coefficients are the independent ones of one domain, in Voigt's notation, with x along a and y in the plane of a and b. e is for a held strain, and d for a free crystal. Both change sign in the inverted crystal.", "The remaining notes are on the crystal's structure and ground state.", "The gap in r²SCAN+rVV10 is typically 20 to 30% too narrow, by our tests."], "caution": "The crystal's structure or ground state is in some doubt; see the notes after the results.", "structure": {"cell": {"a": 7.651, "b": 11.427, "c": 21.806}, "sites": [["Zr", "8a", 0, 0, 0], ["P", "16b", 0.1116, 0.062, 0.1613], ["S", "16b", 0.0148, 0.2229, 0.9844], ["S", "16b", 0.006, 0.224, 0.1696], ["S", "16b", 0.0116, 0.2762, 0.3316]], "relaxed_in": "r²SCAN+rVV10", "starting_structure": "a guess, made by putting other elements into another crystal's structure, and relaxing or resizing it with learned potentials"}, "values": {"largest_longitudinal_e_C_per_m2": null, "largest_longitudinal_d_pC_per_N": null, "largest_shear_d_pC_per_N": null, "size_of_hydrostatic_d_pC_per_N": null, "largest_longitudinal_g_mV_m_per_N": null, "largest_thickness_coupling_k2_percent": null, "largest_shear_thickness_coupling_k2_percent": null, "largest_clamped_film_e31f_C_per_m2": null, "largest_harvesting_figure_GPa": null, "e_C_per_m2": null, "d_pC_per_N": null}, "ground_state": {"method": "r²SCAN+rVV10", "program": "dft", "energy_above_hull_meV_per_atom": 16, "magnetic_order": "none"}, "notes_on_the_results": {"notes": ["No reliable coefficients were found. With the atoms free, the lowest eigenvalue of the elastic constants, which counts a shear's constant twice, is −1.7 GPa. That rests on the vibration at 72 cm⁻¹, a small error in which would change it greatly, so the calculation can't tell whether the crystal is mechanically stable. The lowest eigenvalue belongs to the strain ε₅, with x along a and y in the plane of a and b. What the strained cells gave in r²SCAN+rVV10 follows. Those numbers are for a cell that is held in this shape, and don't count as results. Elastic constants, with the atoms free and no field: C₁₁ = 17.0, C₁₂ = 9.0, C₁₃ = 3.8, C₂₂ = 21.1, C₂₃ = 15.8, C₃₃ = 48.0, C₄₄ = 4.0, C₅₅ = −0.8 and C₆₆ = 9.3 GPa. Piezoelectric stress coefficients, with x along a and y in the plane of a and b: e₁₅ = −0.02, e₂₄ = 0.09, e₃₁ = 0.02, e₃₂ = 0.04 and e₃₃ = 0.16 C/m².", "The remaining notes are on the crystal's structure and ground state.", "The crystal lies 16 meV per atom above another structure of this formula, one from the Materials Project in space group P4_2/m."]}, "run_times": {"this_property": ["r²SCAN+rVV10 finite-difference Γ-point phonons with their ground state (18 atoms, 32 k-points): 78 s on 16 vCPUs (AMD EPYC).", "r²SCAN DFPT permittivity and Born charges with their ground state (18 atoms, 32 k-points, further k-points of its own for the field's response): 24 s on 16 vCPUs (AMD EPYC).", "r²SCAN+rVV10 single point with Berry-phase polarisation (18 atoms, 4×4×4 k-mesh): 32 s on 4 vCPUs (Intel Xeon).", "r²SCAN+rVV10 single point with Berry-phase polarisation, 6 runs (18 atoms, 4×4×4 k-mesh): 7 to 16 s each on 16 vCPUs, summing to 59 s.", "Together these used 45 vCPU-minutes."]}}